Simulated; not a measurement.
{"material": "amorphous Fe₅₆Co₂₀B₁₆P₈", "nominal_atomic_percent": {"B": 16.0, "Co": 20.0, "Fe": 56.0, "P": 8.0}, "how_its_cells_were_made": "The learned potential PET-OMat-S 1.0 cooled 4 melts of about 100 atoms (starting temperature 2500 to 2700 K) at 70 to 75 K/ps, with its pressure corrected to DFT's, to 45% of their starting temperature, and then to 300 K in a few ps. VASP, in r²SCAN at one k-point, with collinear spin from a ferromagnetic start, then relaxed each glass's atoms and volume at 0 K. So fast a quench leaves more disorder than a real glass has, and the composition may really crystallise or unmix.", "cell": "Number 2 of 4. One cell's values scatter about the glass's.", "atoms_in_the_cell": {"B": 16, "Co": 20, "Fe": 56, "P": 8}, "structure": {"method": "A learned potential's quench, relaxed in r²SCAN by VASP.", "cubic_cell_side_angstrom": 10.195, "positions_angstrom": {"B": [[0.06, 6.37, 4.48], [2.49, 6.36, 9.63], [6.23, 7.94, 0.62], [4.26, 3.51, 9.01], [2.02, 5.44, 8.21], [0.24, 3.82, 1.43], [7.89, 0.14, 8.28], [3.07, 1.18, 3.01], [4.82, 8.92, 0.3], [9.08, 3.49, 8.88], [6.1, 6.11, 9.34], [9.09, 6.43, 0.1], [2.61, 7.75, 3.26], [5.82, 5.58, 3.95], [4.07, 1.94, 8.02], [0.78, 8.45, 1.1]], "Co": [[2.05, 6.72, 1.44], [3.91, 2.82, 1.87], [2.26, 1.09, 7.54], [7.93, 3.37, 7.24], [9.96, 5.91, 1.77], [7.23, 6.12, 0.7], [2.78, 7.46, 7.94], [8.41, 6.44, 3.55], [6.86, 8.83, 7.14], [0.52, 7.82, 3.07], [9.18, 9.97, 9.82], [1.96, 6.02, 3.91], [7.18, 4.49, 2.55], [2.44, 0.63, 4.87], [6.09, 9.93, 5.03], [7.88, 1.93, 9.61], [9.29, 8.18, 5.22], [6.62, 6.96, 5.25], [6.72, 4.08, 9.21], [1.81, 4.22, 2.49]], "Fe": [[4.11, 0.5, 1.18], [6.55, 5.8, 7.35], [1.8, 8.08, 5.38], [2.83, 2.08, 9.7], [7.6, 2.21, 3.7], [0.31, 2.43, 9.98], [9.02, 5.35, 5.86], [5.34, 3.6, 3.6], [0.92, 4.35, 5.1], [7.11, 4.36, 5.11], [4.23, 8.1, 2.08], [7.88, 7.82, 9.18], [8.68, 5.51, 8.53], [3.97, 5.44, 2.65], [2.15, 9.61, 2.29], [4.29, 7.16, 4.48], [6.18, 9.6, 2.25], [8.54, 8.17, 1.42], [0.47, 6.66, 7.09], [3.98, 10.09, 8.87], [9.42, 4.27, 3.41], [4.44, 6.59, 0.36], [0.62, 1.93, 3.75], [10.16, 0.03, 1.79], [0.48, 4.02, 7.55], [5.49, 3.35, 7.29], [8.56, 4.16, 0.59], [2.84, 4.42, 0.22], [6.45, 2.2, 1.56], [1.7, 1.96, 1.62], [4.7, 4.92, 5.61], [6.18, 7.0, 2.6], [9.23, 2.64, 5.48], [4.26, 5.43, 8.39], [6.55, 9.92, 9.87], [2.8, 8.45, 10.18], [4.01, 9.33, 6.46], [3.98, 9.45, 3.94], [5.05, 1.32, 3.56], [8.72, 0.13, 3.77], [9.49, 9.06, 7.64], [2.96, 3.15, 4.23], [0.47, 7.6, 9.49], [0.57, 5.08, 9.77], [1.35, 0.1, 9.86], [5.96, 0.8, 7.55], [9.13, 2.27, 1.93], [4.23, 1.73, 5.9], [2.57, 5.77, 6.19], [5.28, 7.97, 8.68], [0.3, 0.28, 6.04], [2.91, 3.63, 7.23], [9.62, 1.53, 7.93], [8.11, 0.56, 6.2], [5.38, 4.41, 0.86], [5.37, 1.97, 9.7]], "P": [[0.63, 9.68, 4.06], [1.61, 9.22, 7.73], [7.97, 0.47, 1.36], [4.62, 7.08, 6.68], [8.33, 7.19, 6.96], [6.52, 2.14, 5.64], [7.42, 8.47, 3.87], [1.36, 2.33, 6.04]]}}, "density": {"method": "The volume that VASP's r²SCAN gave after the learned potential's quench.", "known_error": "Against 31 measured amorphous metals it was 3% high on average, and its root-mean-square error in a change was 9%.", "g_per_cm3": 7.41}}